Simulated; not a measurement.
{"formula": "Cr4N", "space_group": "I4_1md", "property": "magnetic moments under pressure", "method": {"name": "r²SCAN, from cells of slightly less and more volume with the shape and atoms relaxed, at 0 K", "program": "dft", "known_error": "In our tests of r²SCAN on three strongly magnetic metals, the net moment's fall with pressure was within 12% of the measured one in two of them, but three times too small in YFe₂, and in 29 crystals whose d ln m/d ln V was 1 or more, another meta-GGA found no magnetic order in half, and typically differed by a factor of two in the rest."}, "notes": ["r²SCAN can give V, Cr or Mn moments that are too large, or that the real metal lacks, and may then make it far too soft. In one test, on ten metals in which a third or more of the atoms were of those elements and had at least 1 μB, three bulk moduli were 24 to 43% below the measured ones, and the rest within 18%.", "The remaining notes are on the crystal's structure and ground state.", "r²SCAN can give a metal moments that are too large, or that the real one lacks, and can choose the wrong order.", "r²SCAN's large moments on Cr made several metals' volumes over 5% too large in our tests.", "r²SCAN puts the magnetic metals Cr, Fe and Co too low in energy beside many of their compounds, so this crystal's energy above the hull may be too high."], "structure": {"cell": {"a": 6.504, "c": 5.725}, "sites": [["Cr", "8b", 0, 0.2047, 0], ["Cr", "8b", 0, 0.2219, 0.5002], ["N", "4a", 0, 0, 0.7519]], "relaxed_in": "r²SCAN", "starting_structure": "a calculated one from the Alexandria database"}, "values": {"log_moment_slope_with_log_volume": 1.4, "hydrostatic_bulk_modulus_GPa": 117}, "ground_state": {"method": "r²SCAN", "program": "dft", "energy_above_hull_meV_per_atom": 171, "magnetic_order": "antiferromagnetic"}, "notes_on_the_results": {"notes": ["With 2% less and more volume (steps of 0.02 in ln V), and the shape and atoms relaxed, in the same magnetic order, the pressure changes by +2.45 and −2.21 GPa, which is a bulk modulus of 117 GPa. Each 1% of volume changes a by 0.35% and c by 0.30%.", "The integral of the spin density's size, which is 2.35 μB per atom, changes by −2.84% when squeezed and by +2.76% when stretched, so d ln m/d ln V is 1.40.", "The remaining notes are on the crystal's structure and ground state.", "The crystal's relaxation began in space group Fdd2 with 10 atoms in the primitive cell, and ended within 0.03 Å of the higher symmetry of space group I4_1md."]}, "run_times": {"this_property": ["r²SCAN relaxation in a fixed cell, 5 runs (10 atoms, 9×9×9 k-mesh, spin-polarised): from 31 s (2 steps) to 54 s (4 steps) on 16 vCPUs (AMD EPYC), summing to 3.5 min."]}}